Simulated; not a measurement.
{"formula": "ScRhAs", "space_group": "P-62m", "property": "surface energy and work function", "of": {"face": "(0 0 0 1)", "terminations": ["Sc3As, with Rh3As2 at 1.95 Å beneath it as cut", "Rh3As2, with Sc3As at 1.95 Å beneath it as cut"]}, "method": {"name": "r²SCAN on a slab", "program": "dft", "known_error": "In our r²SCAN tests, work functions were 0.2 eV too low on average and up to 0.7 (37 faces of 16 crystals), and five elements' mean surface energies within 21% of measurement; compounds' are untested."}, "notes": ["The surface stress is rough: in our test on one face of a metal, it went from 0.8 to 1.9 N/m with the mesh and the thickness.", "The cut breaks 23.9 Sc–Rh (2.94 to 3.10 Å), 15.9 Sc–As (2.78 Å) and 8.0 Rh–As (2.54 Å) bonds per nm², for the two new faces together.", "The slab's two sides differ, so its energy and stress are their means, and any pair of numbers is in the order of the terminations.", "The slab is bare and stoichiometric. A learned potential (PET-OMat) chose its cut and starting positions, from which r²SCAN relaxed it, with its middle held. A reconstruction may have been missed, and no other thickness was tried."], "values": {"mean_surface_energy_J_per_m2": 1.82, "work_function_eV": [3.97, 5.33], "mean_tensile_surface_stress_averaged_over_directions_N_per_m": 1.7, "outer_atoms_move_out_from_slab_middle_A": [{"Sc": -0.15, "As": 0.34}, {"Rh": -0.25, "As": 0.21}]}, "structure": {"cell": {"a": 6.595, "c": 3.902}, "sites": [["Sc", "3f", 0.4194, 0, 0], ["Rh", "3g", 0.7524, 0, 0.5], ["As", "1a", 0, 0, 0], ["As", "2d", "1/3", "2/3", 0.5]], "relaxed_in": "r²SCAN", "starting_structure": "a calculated one from the Open Quantum Materials Database", "slab": {"atoms": 27, "thickness_A": 11.7, "surface_cell": {"a": 6.59, "b": 6.59, "gamma": 120.0}}}, "ground_state": {"method": "r²SCAN", "program": "dft", "energy_above_hull_meV_per_atom": 0, "magnetic_order": "none"}, "run_times": {"this_property": ["The learned potential PET-OMat, first guess at the structure, which DFT may not use (9 atoms): 11 s on 4 vCPUs (Intel Xeon).", "The learned potential PET-OMat, screening and relaxations of candidate slabs, 3 runs (at most 112 atoms): from 20 s (1 face) to 4.8 min (11 faces) on 16 vCPUs (AMD EPYC), summing to 6.3 min.", "r²SCAN relaxation in a fixed cell, 5 runs (cell with vacuum): from 21 s (27 atoms, 36 k-points, 5 steps) to 2.6 min (45 atoms, 25 k-points, 6 steps) on 16 vCPUs, summing to 6.3 min.", "r²SCAN single point, 6 runs: from 15 s (27 atoms, 81 k-points, cell with vacuum) to 2.6 min (27 atoms, 126 k-points, cell with vacuum) on 16 vCPUs, summing to 6.9 min.", "r²SCAN single point, 3 runs (9 atoms): from 48 s (1,377 k-points) to 3.1 min (1,664 k-points) on 4 vCPUs (Intel Xeon), summing to 6.7 min.", "Together these used 5.7 vCPU-hours.", "These runs were for 5 cuts of its faces together."]}}